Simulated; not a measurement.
{"material": "amorphous SiO₂/largely crystalline HfO₂ with an oxide layer of 75% Sc and 25% V", "family": "dipole layers between amorphous silica and largely crystalline hafnia", "design": {"dopant": "V", "codopant": "Sc", "share": 75}, "added_cations_1e14_per_cm2": {"Sc": 5.44, "V": 1.81}, "method": "Learned potentials made this structure. NEP89 quenched the two films, and PET-MAD relaxed them, and then, with every mass set to 25 u, melted the middle of the stack at 5000 K, held it at 3200 K for 4.5 ps, cooled it to 1400 K in 9 ps and then to 100 K, and relaxed it. r²SCAN at 500 eV (PAW, Γ point, dipole correction) then relaxed it for up to 12 steps, towards 0.12 eV/Å. Atoms tagged 0 stayed where the potentials put them, and those tagged 2 moved as one body. The undoped stacks' and crystalline oxides' values were calculated beforehand in the DFT code, with the same PAW files. A threshold shift is the vacuum step of a blank, which is the same stack with a layer of HfO₂, less this stack's.", "check_against_measurements": "This method missed its check: for six elements, differences between mean shifts were 0.32 V off, where 0.25 was allowed and predicting no change gives 0.44. That supports a large change's direction, and not its size. The other quantities are unchecked. Measured with Sc alone, in other stacks: −0.05 V for a whole film of its oxide, with fixed charge taken out (Adachi et al., ECS Transactions 11(4), 157, 2007). No measured shift was compared for V.", "limits": "There is no silicon channel, gate metal or fixed charge, and the layer was put at the interface by hand. The potentials have no explicit long-range electrostatics. PET-MAD's energies favour large dipoles more than r²SCAN's do, so it probably exaggerates differences between layers. The slab's free faces can set its gap. The melt's height is fixed by an assumed volume for each oxide, which the added thickness mostly repeats.", "note": "This is one small glass. Its step scatters from glass to glass by 0.6 to 1.2 V, depending on the layer, so only the mean of many is a prediction. A state's shares are as the DFT code divides it among the atoms, and another division would give other shares.", "zero_of_the_shifts": "The blank only adds HfO₂ to HfO₂, which should shift nothing, yet its vacuum step lies 0.26 ± 0.05 V from that of the stack with no layer, for an unknown cause. So the zero of these shifts is unsure by about that much, and those from the blank were mostly more negative than the measured ones. This layer's mean shift is negative from the blank and positive from the stack with no layer, so the calculation doesn't show which way it moves a threshold.", "threshold_shift_of_all_cells_V": {"mean": -0.195, "standard_error": 0.083, "cells": 126, "mean_from_the_stack_with_no_layer": 0.074}, "r2SCAN": {"vacuum_step_hafnia_less_silica_eV": 1.033, "slab_gap_eV": 2.552, "highest_filled_state_shares": {"O": 0.95, "Si": 0.0, "Hf": 0.05, "Sc": 0.0, "V": 0.0}, "lowest_empty_state_shares": {"O": 0.27, "Si": 0.0, "Hf": 0.01, "Sc": 0.03, "V": 0.68}, "threshold_shift_V": -3.032, "largest_force_left_eV_per_angstrom": 0.056, "dopants": {"Sc": {"effective_coordination_number": 4.47, "oxygen_bond_angstrom": 2.062, "share_of_its_oxygens_on_Si": 0.32, "share_of_its_oxygens_on_Hf": 0.64}, "V": {"effective_coordination_number": 3.71, "oxygen_bond_angstrom": 1.701, "share_of_its_oxygens_on_Si": 0.12, "share_of_its_oxygens_on_Hf": 0.62}}, "Si_O_Si_bridges": 43, "oxygens_on_one_Si": 9, "O_O_bonds": 0}, "HSE06_on_that_structure": {"vacuum_step_hafnia_less_silica_eV": 1.04, "slab_gap_eV": 3.745}, "structure_from_the_learned_potentials": {"cell_angstrom": [10.5, 10.5, 29.0], "elements": "O O O O Si O O Si O O O Si O O Si O O Si O O O O O O O O O O Si O Si O Si O O Si O Si O O O O Si O Si O O Si O O Si Si Si O O Si O O O O O Si Si O Si Si O Si Si Si O O O O O O O O O O O Hf Hf O Hf Hf O O O O O O O O O O O O O Hf O Hf O Hf O O O Hf O O O O Hf O O O O O Hf O Hf O Hf Hf Hf Hf Hf Hf Hf Hf O O O Hf Hf O O Hf O O O Hf O Hf O Sc O O V Sc O O Sc O O O O O Sc V O O Sc Sc O O", "tags": "1011110101001111001100110100100110001000100101010101011100000001010010011121111122212121112221212222221212111222111122121121111121221222222211121111111111111111111111", "positions_angstrom": [[1.393, 1.716, 10.075], [8.316, 8.392, 5.411], [6.222, 3.567, 10.747], [0.661, 10.368, 11.827], [0.864, 1.459, 11.678], [0.364, 4.712, 12.485], [6.318, 6.711, 5.233], [4.599, 3.641, 10.425], [1.421, 1.264, 5.486], [3.775, 1.85, 14.757], [6.534, 1.057, 5.911], [5.37, 5.598, 5.924], [3.846, 10.058, 10.081], [4.232, 4.923, 9.464], [8.759, 7.645, 10.784], [9.973, 2.244, 11.835], [9.181, 1.003, 5.553], [1.27, 0.757, 8.783], [2.32, 0.441, 16.091], [8.306, 4.188, 12.351], [0.269, 9.429, 5.687], [5.67, 9.144, 5.719], [7.643, 7.583, 11.96], [3.465, 7.511, 9.053], [2.613, 5.385, 7.527], [5.995, 5.68, 12.17], [7.86, 4.992, 8.089], [8.038, 2.604, 7.269], [6.672, 4.206, 12.18], [3.978, 0.631, 5.687], [2.709, 4.539, 6.143], [8.924, 6.296, 9.912], [3.727, 8.415, 10.384], [3.137, 3.019, 6.44], [5.168, 0.045, 7.985], [8.206, 8.943, 8.311], [1.146, 9.734, 9.387], [0.126, 0.5, 6.07], [1.202, 4.577, 5.551], [2.591, 0.856, 7.856], [1.78, 1.881, 12.919], [9.595, 8.329, 7.733], [6.825, 8.054, 5.994], [5.098, 7.94, 11.062], [2.78, 1.459, 6.356], [4.366, 2.213, 9.498], [8.992, 4.563, 5.749], [6.06, 7.287, 12.229], [10.44, 6.802, 5.759], [4.994, 10.246, 15.956], [10.389, 5.257, 6.232], [0.961, 9.094, 10.908], [3.793, 6.082, 8.368], [10.273, 8.049, 11.194], [9.658, 3.887, 10.044], [3.919, 0.904, 16.077], [3.939, 5.173, 5.255], [8.042, 10.459, 7.746], [7.034, 8.044, 7.623], [0.086, 0.824, 7.682], [4.993, 6.322, 7.325], [9.786, 8.22, 6.117], [7.77, 4.099, 6.739], [8.183, 8.891, 9.888], [9.235, 4.966, 8.958], [4.199, 0.713, 9.061], [6.305, 4.276, 6.081], [5.329, 0.082, 6.362], [9.79, 3.856, 11.686], [7.97, 1.132, 6.634], [10.423, 5.112, 7.866], [2.374, 8.354, 11.266], [2.036, 2.634, 18.703], [10.135, 3.663, 19.892], [5.769, 7.052, 23.713], [9.98, 7.2, 20.101], [4.445, 3.422, 20.114], [7.003, 6.854, 19.588], [4.528, 6.991, 20.158], [8.894, 8.195, 14.592], [8.532, 1.8, 21.951], [1.812, 8.797, 23.34], [4.398, 0.048, 22.24], [8.264, 10.491, 13.298], [9.646, 3.55, 22.24], [5.906, 5.231, 19.748], [5.81, 5.295, 21.757], [0.733, 7.083, 15.564], [7.187, 7.068, 16.365], [4.785, 5.312, 18.057], [8.211, 7.046, 23.766], [2.96, 0.048, 23.764], [3.283, 5.298, 21.952], [2.043, 0.294, 20.013], [0.519, 7.05, 23.712], [9.733, 5.505, 17.874], [5.769, 3.548, 23.715], [0.562, 8.796, 21.754], [2.96, 3.548, 23.767], [1.811, 5.298, 23.339], [8.211, 0.047, 23.764], [7.064, 8.797, 23.341], [2.233, 8.564, 17.867], [1.812, 1.796, 23.34], [1.961, 7.186, 19.882], [0.56, 5.298, 21.753], [9.791, 10.395, 20.058], [1.009, 9.047, 19.634], [9.853, 8.509, 17.25], [3.283, 1.799, 21.951], [8.534, 8.797, 21.951], [8.531, 5.299, 21.95], [9.231, 6.804, 16.21], [9.448, 5.268, 14.883], [2.691, 8.62, 14.685], [9.868, 2.439, 14.928], [8.21, 3.549, 23.767], [5.81, 1.79, 21.758], [3.406, 6.998, 18.424], [0.559, 1.789, 21.756], [1.243, 1.782, 14.837], [7.262, 9.578, 18.498], [7.062, 1.796, 23.342], [6.013, 8.597, 19.711], [1.211, 9.044, 16.23], [0.557, 5.664, 19.555], [0.496, 1.662, 19.495], [8.703, 3.765, 18.151], [4.397, 3.549, 22.244], [3.734, 1.621, 19.475], [2.96, 7.048, 23.765], [5.811, 8.796, 21.757], [4.73, 10.476, 20.082], [9.648, 0.049, 22.238], [7.063, 5.298, 23.342], [3.283, 8.798, 21.95], [0.52, 3.55, 23.709], [4.398, 7.05, 22.241], [5.77, 0.049, 23.713], [0.519, 0.048, 23.712], [9.314, 1.85, 18.12], [9.018, 10.312, 17.899], [2.108, 5.401, 18.069], [9.648, 7.049, 22.238], [4.978, 8.346, 18.051], [4.136, 3.547, 13.881], [3.864, 3.596, 11.822], [7.255, 3.882, 19.355], [8.923, 9.885, 14.613], [5.888, 5.456, 16.4], [0.559, 10.481, 17.981], [2.97, 5.996, 13.865], [6.284, 8.968, 16.648], [1.806, 3.699, 15.419], [0.151, 10.366, 14.952], [5.361, 7.765, 13.614], [7.546, 4.087, 16.469], [4.146, 1.833, 17.452], [3.08, 3.891, 17.149], [3.776, 7.37, 14.483], [4.483, 4.309, 15.677], [4.288, 6.978, 16.046], [8.378, 3.61, 14.661], [0.941, 5.356, 14.365], [7.99, 10.312, 16.108], [6.261, 3.53, 13.592]]}, "structure_after_r2SCAN": {"cell_angstrom": [10.5, 10.5, 29.0], "elements": "O O O O Si O O Si O O O Si O O Si O O Si O O O O O O O O O O Si O Si O Si O O Si O Si O O O O Si O Si O O Si O O Si Si Si O O Si O O O O O Si Si O Si Si O Si Si Si O O O O O O O O O O O Hf Hf O Hf Hf O O O O O O O O O O O O O Hf O Hf O Hf O O O Hf O O O O Hf O O O O O Hf O Hf O Hf Hf Hf Hf Hf Hf Hf Hf O O O Hf Hf O O Hf O O O Hf O Hf O Sc O O V Sc O O Sc O O O O O Sc V O O Sc Sc O O", "tags": "1011110101001111001100110100100110001000100101010101011100000001010010011121111122212121112221212222221212111222111122121121111121221222222211121111111111111111111111", "positions_angstrom": [[1.424, 1.727, 10.043], [8.316, 8.392, 5.411], [6.187, 3.405, 10.632], [0.79, 10.356, 11.816], [0.888, 1.451, 11.633], [0.34, 4.59, 12.308], [6.318, 6.711, 5.233], [4.58, 3.598, 10.327], [1.421, 1.264, 5.486], [3.773, 1.634, 14.546], [6.534, 1.057, 5.911], [5.37, 5.598, 5.924], [3.832, 10.056, 10.061], [4.262, 4.926, 9.418], [8.774, 7.633, 10.786], [9.935, 2.115, 11.715], [9.181, 1.003, 5.553], [1.27, 0.757, 8.783], [2.363, 0.174, 15.87], [8.263, 4.03, 12.226], [0.269, 9.429, 5.687], [5.67, 9.144, 5.719], [7.639, 7.534, 11.926], [3.46, 7.528, 9.0], [2.613, 5.385, 7.527], [6.039, 5.596, 11.828], [7.86, 4.992, 8.089], [8.038, 2.604, 7.269], [6.633, 4.105, 12.042], [3.978, 0.631, 5.687], [2.709, 4.539, 6.143], [8.975, 6.281, 9.914], [3.742, 8.409, 10.345], [3.137, 3.019, 6.44], [5.168, 0.045, 7.985], [8.206, 8.943, 8.311], [1.146, 9.727, 9.364], [0.126, 0.5, 6.07], [1.202, 4.577, 5.551], [2.591, 0.856, 7.856], [1.782, 1.956, 12.844], [9.595, 8.329, 7.733], [6.825, 8.054, 5.994], [5.13, 7.941, 10.978], [2.78, 1.459, 6.356], [4.305, 2.225, 9.359], [8.992, 4.563, 5.749], [6.063, 7.177, 12.104], [10.44, 6.802, 5.759], [5.013, 9.986, 15.606], [10.389, 5.257, 6.232], [0.996, 9.076, 10.892], [3.793, 6.082, 8.368], [10.283, 8.067, 11.174], [9.594, 3.785, 9.94], [3.956, 0.648, 15.825], [3.939, 5.173, 5.255], [8.042, 10.459, 7.746], [7.034, 8.044, 7.623], [0.086, 0.824, 7.682], [4.993, 6.322, 7.325], [9.786, 8.22, 6.117], [7.77, 4.099, 6.739], [8.19, 8.871, 9.881], [9.235, 4.966, 8.958], [4.18, 0.703, 9.041], [6.305, 4.276, 6.081], [5.329, 0.082, 6.362], [9.742, 3.726, 11.575], [7.97, 1.132, 6.634], [10.423, 5.112, 7.866], [2.393, 8.299, 11.218], [2.08, 2.362, 18.423], [10.192, 3.419, 19.61], [5.821, 6.793, 23.428], [10.039, 6.974, 19.795], [4.471, 3.169, 19.81], [7.042, 6.595, 19.224], [4.582, 6.74, 19.875], [8.941, 8.028, 14.372], [8.584, 1.542, 21.666], [1.864, 8.539, 23.055], [4.45, -0.21, 21.956], [8.315, 10.31, 13.035], [9.698, 3.292, 21.955], [5.958, 4.98, 19.476], [5.862, 5.037, 21.472], [0.701, 6.837, 15.352], [7.164, 6.858, 16.054], [4.813, 5.061, 17.802], [8.263, 6.788, 23.481], [3.011, -0.21, 23.479], [3.335, 5.04, 21.667], [2.075, 0.026, 19.723], [0.57, 6.792, 23.427], [9.754, 5.273, 17.62], [5.821, 3.289, 23.43], [0.613, 8.538, 21.47], [3.012, 3.289, 23.483], [1.863, 5.039, 23.055], [8.262, -0.211, 23.479], [7.116, 8.539, 23.056], [2.214, 8.28, 17.595], [1.864, 1.538, 23.055], [2.02, 6.94, 19.64], [0.612, 5.04, 21.469], [9.818, 10.138, 19.767], [1.013, 8.753, 19.366], [9.84, 8.289, 17.03], [3.334, 1.541, 21.666], [8.586, 8.539, 21.666], [8.583, 5.041, 21.665], [9.212, 6.582, 16.026], [9.405, 5.059, 14.682], [2.64, 8.35, 14.426], [9.882, 2.276, 14.781], [8.262, 3.291, 23.482], [5.862, 1.532, 21.473], [3.441, 6.758, 18.159], [0.611, 1.531, 21.471], [1.249, 1.602, 14.746], [7.265, 9.335, 18.214], [7.114, 1.538, 23.057], [6.035, 8.332, 19.423], [1.194, 8.834, 16.003], [0.609, 5.416, 19.294], [0.549, 1.4, 19.222], [8.748, 3.522, 17.947], [4.449, 3.291, 21.959], [3.777, 1.336, 19.232], [3.012, 6.789, 23.48], [5.862, 8.538, 21.472], [4.778, 10.202, 19.796], [9.7, -0.209, 21.954], [7.114, 5.04, 23.057], [3.334, 8.54, 21.666], [0.571, 3.292, 23.425], [4.45, 6.792, 21.956], [5.822, -0.209, 23.428], [0.57, -0.21, 23.427], [9.355, 1.618, 17.86], [9.023, 10.098, 17.674], [2.138, 5.153, 17.843], [9.7, 6.79, 21.954], [4.993, 8.116, 17.753], [3.95, 3.409, 13.739], [3.8, 3.528, 11.68], [7.32, 3.62, 19.162], [8.948, 9.71, 14.379], [5.907, 5.21, 16.14], [0.579, 10.246, 17.684], [2.961, 5.682, 13.664], [6.325, 8.771, 16.383], [1.841, 3.495, 15.283], [0.171, 10.186, 14.711], [5.335, 7.484, 13.51], [7.539, 3.874, 16.29], [4.22, 1.527, 17.213], [3.166, 3.646, 17.014], [3.716, 7.089, 14.305], [4.48, 4.062, 15.498], [4.156, 6.682, 15.866], [8.343, 3.405, 14.498], [0.904, 5.128, 14.241], [8.004, 10.134, 15.851], [6.171, 3.523, 13.464]]}, "run_times": ["melt and quench of 2 cells with the learned potential PET-MAD, 64 runs (166 atoms): 2,687 to 6,491 s each on 4 vCPUs (AMD EPYC, Intel Xeon).", "r²SCAN relaxation, 128 runs (166 atoms): 112 to 1,077 s each on 16 vCPUs (AMD EPYC, Intel Xeon).", "HSE06 single point, 4 runs (166 atoms): 555 to 1,062 s each on 16 vCPUs (AMD EPYC, Intel Xeon)."]}